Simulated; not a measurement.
{"formula": "KNaCdTe2", "space_group": "I-4m2", "property": "effective masses", "method": {"name": "r²SCAN+rVV10 without spin–orbit coupling or phonons, as the bare bands' conductivity masses, averaged over each edge's carriers at 300 K", "program": "The DFT code and BoltzTraP2 26.3.1", "known_error": "In our tests against HSE06 with spin–orbit coupling, r²SCAN's mean masses were 8% off for the electrons of 12 semiconductors and 13% off for the holes of nine, which were mostly too light."}, "notes": ["A carrier's mass is the harmonic mean over directions.", "The distance to the next band is the least at one k-point, among the states within 0.1 eV of the edge.", "Spin–orbit coupling on its heavy atoms can change the masses markedly.", "Coordinates of k are in the reciprocal axes of the conventional cell.", "The remaining notes are on the crystal's structure and ground state.", "The gap in r²SCAN+rVV10 is typically 20 to 30% too narrow, by our tests.", "With spin–orbit coupling a gap in r²SCAN+rVV10 is usually too narrow, so it needn't be nearer the real one than the gap without."], "caution": "The crystal's structure or ground state is in some doubt; see the notes after the results.", "structure": {"cell": {"a": 4.661, "c": 15.194}, "sites": [["K", "2a", 0, 0, 0], ["Na", "2c", 0, 0.5, 0.25], ["Cd", "2d", 0, 0.5, 0.75], ["Te", "4e", 0, 0, 0.368]], "relaxed_in": "r²SCAN+rVV10", "starting_structure": "a calculated one from the Alexandria database"}, "values": {"electron_mass_mₑ": 0.19, "electron_masses_by_direction_mₑ": {"in the ab plane": 0.21, "along c": 0.16}, "electron_density_of_states_mass_mₑ": 0.19, "effective_density_of_conduction_states_at_300_K_per_cm3": 2e+18, "conduction_bottom_at": "Γ", "distance_to_the_next_conduction_band_eV": 1.43, "hole_mass_mₑ": 0.56, "hole_masses_by_direction_mₑ": {"in the ab plane": 3.4, "along c": 0.21}, "hole_density_of_states_mass_mₑ": 2.4, "effective_density_of_valence_states_at_300_K_per_cm3": 9.3e+19, "valence_top_at": "near k = (0.09, 0.09, 0)", "distance_to_the_next_valence_band_eV": 0.24}, "ground_state": {"method": "r²SCAN+rVV10", "program": "dft", "energy_above_hull_meV_per_atom": 46, "magnetic_order": "none"}, "notes_on_the_results": {"notes": ["The valence band comes within 0.02 eV of its top at Γ too.", "The remaining notes are on the crystal's structure and ground state.", "The crystal lies 46 meV per atom above another structure of this formula, one from our own calculations in space group P2/m."]}, "run_times": {"this_property": ["r²SCAN+rVV10 single point with band energies, 3 runs (5 atoms, 75 k-points): from 8 s (bands at 1 k-point) to 25 s (bands at 169 k-points) on 4 vCPUs (Intel Xeon), summing to 48 s.", "r²SCAN+rVV10 single point with band energies, 4 runs (5 atoms, 75 k-points): from 5 s (bands at 255 k-points) to 11 s (bands at 320 k-points) on 16 vCPUs, summing to 34 s.", "BoltzTraP2, band interpolation and Boltzmann transport (5 atoms, 4 bands, 694 irreducible k-points): 32 s on 4 vCPUs (AMD EPYC).", "Together these used 14 vCPU-minutes."]}}